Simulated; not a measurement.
{"formula": "Mg2Te3O8", "space_group": "C2/c", "property": "Seebeck coefficient against doping and temperature", "of": {"carriers": "holes"}, "method": {"name": "Boltzmann equation at a constant relaxation time, on r²SCAN's bands with spin–orbit coupling", "program": "The DFT code and BoltzTraP2 26.3.1", "known_error": "In our only tests with gaps over 1 eV in r²SCAN, on three oxides and TiCoSb, whose gaps reach 2.2 eV, it fell short of all 14 measured coefficients, typically by a third. Our checks add no k-points between the lines that a note describes, so a value can occasionally be off by several times what they show, above all where many bands cross near an edge, as in a supercell."}, "notes": ["Each mass is that of one parabolic band with as many holes and the same conductivity or Seebeck coefficient.", "The values without an axis are for grains of all orientations side by side. In so low a symmetry the axes are the conductivity's principal ones, which are found anew at each doping and temperature.", "While one sign of carrier conducts, the coefficient depends on how the relaxation time changes with energy, and not on its length. The second set of values has scattering in proportion to the density of states, which in doped crystals missed measurements by more, nearly always falling short, and sometimes had the wrong sign.", "The highest power factor is sought among the dopings of 10¹⁷ to 10²¹ per cm³ that give the coefficient the carriers' own sign, and leave the Fermi level within 0.5 eV of the gap.", "Doping only moves the Fermi level in the static crystal's bands, which is crude at 10²¹ per cm³. Phonon drag and polarons are left out, and whether the crystal can be so doped or so heated isn't calculated.", "The remaining notes are on the crystal's structure and ground state.", "The gap in r²SCAN is typically 20 to 30% too narrow, by our tests."], "structure": {"cell": {"a": 12.64, "b": 5.232, "c": 11.616, "beta": 98.52}, "sites": [["Mg", "8f", 0.2322, 0.1917, 0.3528], ["Te", "4e", 0, 0.8405, 0.25], ["Te", "8f", 0.1366, 0.1881, 0.0568], ["O", "8f", 0.0804, 0.0659, 0.3528], ["O", "8f", 0.1143, 0.1334, 0.636], ["O", "8f", 0.2005, 0.3544, 0.1926], ["O", "8f", 0.2369, 0.4916, 0.9733]], "relaxed_in": "r²SCAN", "starting_structure": "a calculated one from the Materials Project"}, "values": {"net_doping_per_cm3": [1e+18, 1e+19, 1e+20, 1e+21], "seebeck_coefficient_microvolt_per_K": {"300 K": [660, 462, 269, 101], "600 K": [742, 544, 346, 155], "900 K": [782, 583, 385, 189]}, "seebeck_coefficient_with_scattering_by_density_of_states_microvolt_per_K": {"300 K": [594, 396, 203, 47], "600 K": [685, 487, 290, 106], "900 K": [736, 538, 340, 149]}, "seebeck_coefficient_by_axis_microvolt_per_K": {"best conducting": {"300 K": [658, 460, 266, 94], "600 K": [735, 537, 339, 147], "900 K": [775, 576, 378, 182]}, "second": {"300 K": [665, 467, 274, 105], "600 K": [741, 543, 345, 151], "900 K": [813, 614, 416, 220]}, "third": {"300 K": [665, 468, 277, 132], "600 K": [773, 574, 378, 190], "900 K": [776, 577, 379, 181]}}, "conductivity_over_relaxation_time_1e18_per_ohm_m_s": {"300 K": [0.016, 0.16, 1.6, 13], "600 K": [0.011, 0.11, 1.1, 9.4], "900 K": [0.0082, 0.082, 0.81, 7.2]}, "conductivity_over_relaxation_time_by_axis_1e18_per_ohm_m_s": {"best conducting": {"300 K": [0.034, 0.34, 3.3, 26], "600 K": [0.023, 0.23, 2.2, 19], "900 K": [0.016, 0.16, 1.6, 14]}, "second": {"300 K": [0.0084, 0.083, 0.82, 6.9], "600 K": [0.0059, 0.059, 0.58, 5.0], "900 K": [0.0043, 0.043, 0.43, 4.0]}, "third": {"300 K": [0.0062, 0.062, 0.6, 5.2], "600 K": [0.0051, 0.051, 0.5, 4.7], "900 K": [0.0042, 0.042, 0.42, 3.7]}}, "fermi_level_below_the_valence_band_top_eV": {"300 K": [-0.13, -0.07, -0.01, 0.08], "600 K": [-0.33, -0.22, -0.09, 0.04], "900 K": [-0.56, -0.38, -0.2, -0.01]}, "conductivity_mass_in_electron_masses": {"300 K": [1.7, 1.7, 1.8, 2.2], "600 K": [2.5, 2.5, 2.6, 3.0], "900 K": [3.4, 3.4, 3.5, 3.9]}, "seebeck_mass_in_electron_masses": {"300 K": [3.6, 3.6, 3.7, 3.6], "600 K": [3.4, 3.4, 3.4, 3.2], "900 K": [3.1, 3.1, 3.1, 2.9]}, "highest_power_factor_over_relaxation_time_1e10_W_per_m_K2_s": {"300 K": 16, "600 K": 23, "900 K": 26}, "doping_at_that_power_factor_per_cm3": {"300 K": 4e+20, "600 K": 7e+20, "900 K": 1e+21}, "seebeck_coefficient_at_that_power_factor_microvolt_per_K": {"300 K": 158, "600 K": 183, "900 K": 192}, "gap_of_these_bands_eV": 3.91}, "ground_state": {"method": "r²SCAN", "program": "dft", "energy_above_hull_meV_per_atom": 0, "magnetic_order": "none"}, "notes_on_the_results": {"notes": ["The bands have a gap of 3.91 eV, against a gap of 3.93 eV without spin–orbit coupling.", "Within 0.3 eV of their top, the valence bands have maxima at the zone-boundary point k = (0.5, 0.5, −0.5) (2 valleys), at Γ (one valley, 0.08 eV lower), at a point near k = (0.46, 0.06, −0.28) (2 valleys, 0.17 eV lower), at a point near k = (0.57, 0.07, 0.33) (2 valleys, 0.24 eV lower) and further off at other points. Here k is in the reciprocal axes of the conventional cell. Valleys with a barrier of under 15 meV between them count as one. Where two bands cross, the interpolation can make the crossing look like a valley.", "The sums count the calculated bands' states within 1.2 eV of the band edges, with BoltzTraP2's limit on the Fermi function's argument (fd._FD_XMAX) set to 60. For the second set, our script finds the mean squared velocity at each energy in bins of 0.005 meV, on up to eight randomly shifted k-meshes.", "BoltzTraP2 interpolated the bands from 1,758 k-points that symmetry leaves distinct, and misses further points near the edges by about 1 meV. The crystal's lattice planes lie up to 11.5 Å apart, so each k-point near a band edge was put on a line of 16 across the zone, at right angles to those planes. As a check, the sums were repeated with lines of half as many, and with a Fourier series that is smoother from one line to the next, each time with other random shifts. That changes the given tables of Seebeck coefficients and conductivities by 3% or less, with a coefficient's size taken as at least 86 μV/K and at most 500."]}, "run_times": {"this_property": ["r²SCAN+SOC single point with band energies, 4 runs (26 atoms, 24 k-points): from 19 s (bands at 14 k-points) to 76 s (bands at 95 k-points) on 16 vCPUs (AMD EPYC), summing to 3.2 min.", "r²SCAN+SOC single point with band energies, 10 runs (26 atoms, 24 k-points): from 1.8 min (bands at 156 k-points) to 5.4 min (bands at 157 k-points) on 16 vCPUs (Intel Xeon), summing to 25 min.", "BoltzTraP2, band interpolation and Boltzmann transport, 3 runs (26 atoms, 18 bands): from 19 s (886 irreducible k-points) to 37 s (1,758 irreducible k-points) on 4 vCPUs (AMD EPYC), summing to 88 s.", "BoltzTraP2, band interpolation and search for valleys (26 atoms, 18 bands, 197 irreducible k-points): 4 s on 4 vCPUs (AMD EPYC).", "Together these used 7.7 vCPU-hours."]}}